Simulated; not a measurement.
{"material": "GaN with Y on 33.3% of the cation sites, as a (0001) film at +2% biaxial strain", "series": ["GaN with 16 X on cation sites, in a cell of 48 formula units, as a film at +2% strain: the element X changes", "GaN with n Y on cation sites, in a cell of 48 formula units, as a film at +2% strain: the number n changes", "GaN with 16 Y on cation sites, in a cell of 48 formula units, as a film: the strain changes"], "method": "Plane-wave PAW DFT in our DFT code, with static nuclei, in a neutral periodic cell of 48 formula units, Ga32Y16N48. Structures were searched with the learned potential PET-MAD, which also proposed the steps, and relaxed on r²SCAN+rVV10's forces at the k-point (¼, ¼, ¼). Values in r²SCAN, PBEsol and LDA are each relaxed again in that functional, on its own lattice, and HSE06's are single points on the r²SCAN+rVV10 structures. Energies, gaps and charges are taken on four k-points that include Γ, after a search for lower electronic states, which also tries spin in the main method, and in the others if the gap is narrow. A gap is between the last filled and the first empty level there, a defect's included. The smooth cutoff is centred at 570 eV, or 510 eV in HSE06. The film is a bulk cell with no surfaces, whose plane is held at this strain from the same composition's stress-free wurtzite phase (positive is tensile). Its height is free. The cations are in one fixed quasi-random arrangement. Coordinations are Hoppe's effective ones, with their weighted bond lengths. The layered structure is the wurtzite's own cell, relaxed with each column's mean buckling held at zero, so it needn't be a minimum. Two cells' levels are lined up by the mean electrostatic potential at their N atoms. There is no vibrational, surface or interface energy.", "known_errors": ["The checks against measurements give mean differences, for r²SCAN+rVV10 unless another method is named. Our marks were set beforehand. A value's is in brackets, and changes between compositions or stresses have to be within 50% of their size, with 80% going the right way.", "The lattice constant a, against AlScN and GaScN films: 0.8% off on 13 values (mark 1%); the changes are 31% off; 9 of 9 go the right way. This met our marks.", "The ratio c/a, against AlScN, AlBN, GaScN and ZnMgO films: 0.9% off on 20 values (mark 1.5%); the changes are 33% off; 12 of 12 go the right way. This met our marks.", "The HSE06 gap, against AlScN, AlBN, AlYN and ZnMgO films: 12% off on 13 values (mark 10%); the changes are 39% off; 7 of 8 go the right way. This missed our marks.", "The dopant's share past which rock salt is lower than wurtzite, against where it first appears in films: 33% off on 4 values (mark 25%). This missed our marks. It's 49% against 35 to 40% in AlScN, 37% against 58% in ZnMgO, and 19% against 30% in AlCrN.", "Other dopants weren't checked, nor the effects of vacancies or strain.", "VASP's r²SCAN+rVV10 differs by 1% on 7 energies (of 339 meV per formula unit on average).", "In undoped crystals, on 33 energies (of 350 meV per formula unit on average), the differences from the RPA are 3% for r²SCAN+rVV10, 5% for r²SCAN, 9% for PBEsol, 6% for LDA and 4% for HSE06.", "A doped cell's stress-free phases are searched twice, the second time harder. So a lower form may remain.", "Another quasi-random arrangement of the dopants changed 36 energies between phases by 5% on average, and 27 meV per formula unit at most."], "energy_over_the_wurtzite_phase_meV_per_formula_unit": {"layered hexagonal (held flat)": {"r²SCAN+rVV10": 254.3, "r²SCAN": 256.3, "PBEsol": 232.5, "LDA": 242.7, "HSE06": 257.8, "methods_agree_on_the_sign": "yes"}}, "lowest_of_these": {"r²SCAN+rVV10": "wurtzite", "r²SCAN": "wurtzite", "PBEsol": "wurtzite", "LDA": "wurtzite", "HSE06": "wurtzite"}, "changes": {"from": "GaN with Y on 33.3% of the cation sites, as a (0001) film at 0% biaxial strain", "the layered hexagonal (held flat) phase's energy over the wurtzite phase's, in meV per formula unit": {"r²SCAN+rVV10": -73.9, "r²SCAN": -67.2, "PBEsol": -74.1, "LDA": -79.8, "HSE06": -69.0, "methods_agree_on_the_sign": "yes"}, "the wurtzite phase's gap, in eV": {"r²SCAN+rVV10": -0.23, "r²SCAN": -0.23, "PBEsol": -0.22, "LDA": -0.21, "HSE06": -0.26, "methods_agree_on_the_sign": "yes"}, "the wurtzite phase's last filled and first empty levels, in eV": {"HSE06": [0.17, -0.09]}}, "phases": {"wurtzite": {"search": "PET-MAD relaxed 17 starts, of which 17 kept this phase, and r²SCAN+rVV10 refined 1.", "r²SCAN+rVV10": {"a_A": 3.466, "c_A": 5.184, "c_over_a": 1.496, "mean_u": 0.4003, "least_and_most_buckling_of_a_column_A": [0.22, 0.67], "volume_per_cation_site_A3": 26.96, "by_element": {"Ga": {"coordination": 3.9, "bond_A": 1.987, "bader_charge_e": 1.6}, "Y": {"coordination": 4.1, "bond_A": 2.253, "bader_charge_e": 1.99}, "N": {"coordination": 3.6, "bond_A": 2.038, "bader_charge_e": -1.73}}, "mean_stress_in_the_plane_GPa": 4.6}, "r²SCAN": {"a_A": 3.473, "c_A": 5.204}, "PBEsol": {"a_A": 3.465, "c_A": 5.177}, "LDA": {"a_A": 3.434, "c_A": 5.128}, "gap_eV": {"r²SCAN+rVV10": 2.03, "r²SCAN": 2.04, "PBEsol": 1.63, "LDA": 1.79, "HSE06": 2.8}}, "layered hexagonal (held flat)": {"r²SCAN+rVV10": {"a_A": 3.466, "c_A": 4.964, "c_over_a": 1.432, "mean_u": 0.5, "least_and_most_buckling_of_a_column_A": [0.0, 0.0], "volume_per_cation_site_A3": 25.81, "by_element": {"Ga": {"coordination": 3.4, "bond_A": 1.936, "bader_charge_e": 1.62}, "Y": {"coordination": 4.4, "bond_A": 2.235, "bader_charge_e": 1.98}, "N": {"coordination": 3.1, "bond_A": 1.99, "bader_charge_e": -1.74}}, "mean_stress_in_the_plane_GPa": -6.0}, "r²SCAN": {"a_A": 3.473, "c_A": 5.009}, "PBEsol": {"a_A": 3.465, "c_A": 4.93}, "LDA": {"a_A": 3.434, "c_A": 4.878}, "gap_eV": {"r²SCAN+rVV10": 1.71, "r²SCAN": 1.71, "PBEsol": 1.3, "LDA": 1.48, "HSE06": 2.43}, "last_filled_and_first_empty_levels'_shifts_from_the_wurtzite_phase_eV": {"HSE06": [0.49, 0.12]}}}, "r²SCAN+rVV10_structure_of_the_wurtzite_phase": {"cell_A": [[10.397, 0.0, 0.0], [0.0, 12.005, 0.0], [0.0, 0.0, 10.368]], "fractional_positions": {"Ga": "0.9992 0.0164 0.9999; 0.1681 0.2400 0.0013; 0.9972 0.1570 0.2525; 0.9914 0.0110 0.5052; 0.1429 0.2581 0.5033; 0.9918 0.1731 0.7537; 0.1631 0.4120 0.7549; 0.9885 0.6718 0.2607; 0.1501 0.9270 0.2609; 0.9863 0.4932 0.5141; 0.9934 0.6726 0.7450; 0.1571 0.9233 0.7524; 0.3324 0.1689 0.2689; 0.5099 0.4036 0.2672; 0.5175 0.2460 0.5019; 0.3419 0.4956 0.0119; 0.5034 0.7445 0.9988; 0.5203 0.9194 0.2615; 0.5186 0.7490 0.5082; 0.5075 0.9078 0.7474; 0.8318 0.2446 0.9994; 0.6737 0.1568 0.2631; 0.6788 0.9949 0.5078; 0.8320 0.2482 0.5072; 0.6774 0.1635 0.7473; 0.8284 0.4114 0.7524; 0.6531 0.4964 0.9998; 0.8408 0.9210 0.2616; 0.6831 0.5021 0.5089; 0.8276 0.7498 0.5114; 0.6752 0.6678 0.7524; 0.8435 0.9268 0.7462", "Y": "0.1564 0.4072 0.2267; 0.9924 0.4958 0.9692; 0.1524 0.7604 0.0045; 0.1499 0.7565 0.4884; 0.3341 0.9986 0.0079; 0.5024 0.2575 0.0064; 0.3413 0.9964 0.4777; 0.3251 0.1644 0.7267; 0.5098 0.4174 0.7313; 0.3431 0.6748 0.2383; 0.3283 0.4899 0.4788; 0.3342 0.6693 0.7472; 0.6719 0.0014 0.9927; 0.8295 0.4086 0.2462; 0.8276 0.7607 0.9839; 0.6756 0.6673 0.2467", "N": "0.9963 0.0026 0.1924; 0.1655 0.2207 0.1922; 0.9899 0.1689 0.4430; 0.1322 0.4112 0.4423; 0.0000 0.0122 0.6927; 0.1376 0.2602 0.6916; 0.9991 0.1768 0.9435; 0.1848 0.4052 0.9614; 0.9893 0.5237 0.1841; 0.1509 0.7625 0.2303; 0.9715 0.6519 0.4528; 0.1419 0.9372 0.4446; 0.9964 0.4986 0.7128; 0.1490 0.7614 0.7105; 0.9937 0.6702 0.9283; 0.1489 0.9369 0.9404; 0.3409 0.0010 0.2348; 0.5040 0.2402 0.2248; 0.3287 0.1904 0.4628; 0.5280 0.4085 0.4615; 0.3349 0.9768 0.7005; 0.5214 0.2354 0.6910; 0.3252 0.1718 0.9418; 0.4939 0.4318 0.9438; 0.3506 0.4837 0.2199; 0.5133 0.7736 0.1849; 0.3502 0.6792 0.4631; 0.5329 0.9049 0.4481; 0.3128 0.4893 0.6935; 0.5252 0.7512 0.6947; 0.3371 0.6590 0.9801; 0.5023 0.8951 0.9331; 0.6757 0.0007 0.2105; 0.8343 0.2266 0.1892; 0.6751 0.1594 0.4518; 0.8315 0.4103 0.4626; 0.6738 0.9990 0.6998; 0.8326 0.2499 0.6954; 0.6790 0.1748 0.9334; 0.8052 0.4038 0.9455; 0.6477 0.4872 0.1889; 0.8499 0.7680 0.1994; 0.6735 0.6632 0.4599; 0.8390 0.9164 0.4535; 0.6927 0.5130 0.6951; 0.8337 0.7583 0.7037; 0.6525 0.6539 0.9456; 0.8557 0.9366 0.9308"}}, "run_times": ["one phase's search with PET-MAD, and its r²SCAN+rVV10 relaxations in our DFT code (96 atoms): 201 s on 4 vCPUs (AMD EPYC).", "one phase's search with PET-MAD, and its r²SCAN+rVV10 relaxations in our DFT code (96 atoms): 144 s on 8 vCPUs (AMD EPYC).", "one phase's r²SCAN+rVV10 relaxations in our DFT code as a clamped film, with starts and steps from PET-MAD (96 atoms): 687 s on 8 vCPUs (Intel Xeon).", "one route's r²SCAN+rVV10 relaxations and elastic bands in our DFT code, with starts and steps from PET-MAD (96 atoms): 1,013 s on 8 vCPUs (Intel Xeon).", "r²SCAN+rVV10 single points in our DFT code, with a search for lower electronic states and Bader charges (96 atoms): 487 s on 8 vCPUs (AMD EPYC).", "the phases, bands and saddle relaxed again in r²SCAN, in our DFT code, with steps from PET-MAD (96 atoms): 1,101 s on 8 vCPUs (Intel Xeon).", "r²SCAN single points in our DFT code, with a search for lower electronic states (96 atoms): 460 s on 8 vCPUs (Intel Xeon).", "the phases, bands and saddle relaxed again in PBEsol, in our DFT code, with steps from PET-MAD (96 atoms): 1,540 s on 8 vCPUs (Intel Xeon).", "PBEsol single points in our DFT code, with a search for lower electronic states (96 atoms): 123 s on 8 vCPUs (Intel Xeon).", "the phases, bands and saddle relaxed again in LDA, in our DFT code, with steps from PET-MAD (96 atoms): 948 s on 8 vCPUs (Intel Xeon).", "LDA single points in our DFT code, with a search for lower electronic states (96 atoms): 141 s on 8 vCPUs (Intel Xeon).", "HSE06 single points in our DFT code, with a search for lower electronic states (96 atoms): 1,893 s on 16 vCPUs (Intel Xeon)."]}